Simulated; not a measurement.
{"formula": "PbO", "space_group": "P4/nmm", "property": "relaxed structure and ground state", "method": {"name": "PBE+D3", "program": "dft", "in_general": "The crystal is relaxed with density functional theory in a plane-wave PAW code, using PBE+D3, with spin. That is PBE, a GGA functional, with the D3(BJ) correction for dispersion forces. DFT starts from a learned potential's guess (PET-MAD or PET-OMat) where that lies near the starting structure, and from the starting structure too where the guess goes far. A few collinear magnetic orders are tried wherever a moment survives, and the relaxation keeps the starting symmetry unless such an order lowers it. All this is at 0 K, for perfectly ordered crystals, without zero-point energy, spin–orbit coupling or a Hubbard U.", "caveats": ["Spin–orbit coupling, which is left out, may narrow or close this gap. In our tests on 186 insulators with lead, pooled over methods from PBE and r²SCAN to hybrids and G₀W₀, it took 0.3 eV off the gap in the median, and up to 1.4."]}, "structure": {"origin_choice": 2, "cell": {"a": 4.035, "c": 4.994}, "sites": [["Pb", "2c", 0.25, 0.25, 0.2377], ["O", "2a", 0.75, 0.25, 0]], "relaxed_in": "PBE+D3", "starting_structure": "a measured one from the Crystallography Open Database", "before_relaxation": {"space_group": "P4/nmm", "origin_choice": 2, "cell": {"a": 3.974, "c": 5.022}, "sites": [["Pb", "2c", 0.25, 0.25, 0.2356], ["O", "2a", 0.75, 0.25, 0]]}}, "values": {"volume_Å3_per_atom": 20.32, "density_g_per_cm3": 9.12, "formation_energy_eV_per_atom": -1.114, "band_gap_eV": 1.27, "least_direct_gap_eV": 2.18, "magnetic_order": "none"}, "measured": ["Measured at 295 K: a = 3.974 Å and c = 5.022 Å (Boher et al., Journal of Solid State Chemistry, 1985; COD 9012701). The relaxed volume is 2.5% larger. In the measured cell, the relaxed fractional coordinates put every atom within 0.02 Å of its measured place."], "notes_on_the_results": {"notes": ["Relaxed PbO: space group P4/nmm, 4 atoms in the primitive cell, 20.32 Å³ per atom, 9.12 g/cm³", "Neighbours: Pb has 4 O at 2.34 Å [PbO₄, all to one side, with angles of 75 and 119°]. O has 4 Pb at 2.34 Å. The shortest Pb–Pb distance is 3.71 Å.", "The strongest bonds, judged by their lengths, form layers, and the shortest contact between those is Pb–Pb at 3.87 Å.", "Formation energy: −1.114 eV per atom, from fcc Pb (space group Fm-3m) and O₂ molecules.", "Magnetism: no moments survive from a start with parallel spins.", "Band gap (PBE+D3): 1.27 eV, indirect, from a point near k = (0.1, 0.1, 0) to M. The least direct gap is 2.18 eV, at M. Spin–orbit coupling, which is left out, may narrow or close this gap. In our tests on 186 insulators with lead, pooled over methods from PBE and r²SCAN to hybrids and G₀W₀, it took 0.3 eV off the gap in the median, and up to 1.4. Here k is in the reciprocal axes of the conventional cell."]}, "run_times": {"this_calculation": ["PBE+D3 single point (4 atoms, 96 k-points, spin-polarised): 3 s on 4 vCPUs (AMD EPYC).", "PBE+D3 relaxation, 3 runs (4 atoms): from 3 s (96 k-points, 2 steps) to 13 s (96 k-points, 8 steps) on 4 vCPUs, summing to 23 s.", "PBE+D3 single point with band energies, 2 runs (4 atoms, 96 k-points): 1 s (bands at 10 k-points) and 2 s (bands at 87 k-points) on 4 vCPUs (AMD EPYC).", "s-dftd3, D3 dispersion energies at several volumes (4 atoms): 2 s on 4 vCPUs (AMD EPYC).", "Together these used 2.1 vCPU-minutes."]}}